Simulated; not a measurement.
{"film": "amorphous In–Zn oxide (In:Zn = 2:1)", "defect": "an oxygen vacancy", "method": "Plane-wave PAW DFT in VASP 6.6.1, with the potentials In_d, Ga_d_GW, Zn, O and H, at 450 eV, in a periodic amorphous cell of about 72 metal atoms, made self-consistent at the one k-point (¼, ¼, ¼). Each run begins with a rough one in PBEsol, which in a charged cell gives a BRMIX warning, as it starts from neutral atoms. Every run is a single point at a structure that r²SCAN relaxed in our DFT code, in a cell that a learned potential had quenched. A defect's structure is a minimum from a search about one site. It needn't be the lowest there, nor its charge the stable one. The cell has one defect for about 100 O, and a uniform background cancels any charge. Its O are matched to the perfect film's by the least movement, which also names any vacant site, and a distance from the defect is from the nearest of that site and its H. r²SCAN and LAK are meta-GGAs, and HSE06 is a screened hybrid. A hyperfine coupling, as ESR or ENDOR sees it, is between the cell's one unpaired electron and a nucleus, with the atoms at rest, scalar relativity and no spin–orbit coupling. It has an isotropic (Fermi contact) part and a dipolar one, and its principal values include both. The core's polarisation is included for O, and left out for the metals. The nuclear g-factors are 5.586 for ¹H, −0.758 for ¹⁷O, 1.231 for ¹¹⁵In, 1.344 for ⁶⁹Ga and 0.350 for ⁶⁷Zn, from PySCF's table. An atom's spin is that within its own sphere, so the atoms' spins add up to less than one, and H's small sphere holds only about 37% of a neutral H atom's. The spread is the share of the atoms over which the spin lies, by the participation ratio of their spins' sizes. The pattern's standard deviation is that in field of all the ESR lines together, resolved splittings included, from the couplings of all the cell's In, Ga and H, taken as those isotopes, over all directions, at a g of 2 and in a much greater field. It isn't one line's width, and where one nucleus gives most of it, ESR may see separate lines. In, Ga and Zn count as bonded to O within 2.65, 2.35 and 2.5 Å, and to H within 2.45, 2.2 and 2.25, and H to O within 1.3.", "film's_making": "The film is modelled by 8 cubic, periodic and stoichiometric cells of 168 atoms, with no surface and no hydrogen of their own. A learned potential cooled each from a melt, at 30 K/ps from 1,900 to 700 K, at no pressure. Most compositions were cooled more slowly, but those like this one then tend to crystallise. r²SCAN relaxed the cells to zero pressure, though a cube keeps a shear stress of about 1 GPa, and aged them: it put a vacancy (neutral, and +2) or a proton at each O, or a hydride beside each metal atom, relaxed, undid that and relaxed again, and kept any form that was over 0.04 eV lower with no O–O or metal–metal bond. A wider search can still find lower ones. A sputtered or ALD film isn't made so, and its structure may differ.", "known_errors": "Such a form is almost never the stable one, and many sites have none. Of about 2,100, 99% lay over the mean of the two neighbouring charges in HSE06, and a neutral H atom by 1.7 to 3.2 eV. In eight small radicals in r²SCAN, each element's largest principal values were on average within 3% of those of PySCF with all electrons. In another, whose spin lies in a p orbital of O, r²SCAN's isotropic part there was 50% too large, and HSE06's 4%. At a Zn with spin in its d shell, the core's term that is left out can exceed the isotropic coupling. In six defects' cells in r²SCAN, four k-points moved the largest isotropic coupling by at most 3%, though in three the gap closed, so a larger cell, which wasn't tried, might not hold the electron so. LAK's and HSE06's values are at r²SCAN's structure, and would differ at their own. No second code has repeated a film.", "lab_check": "Against the largest principal values at ten nuclei, of interstitial Zn in ZnSe, H in CaF₂, muonium in MgO and the radicals ZnH, GaO and InO, HSE06's median miss was 5%, with eight within 30%, which passes our bars of 15% and three quarters. r²SCAN's was 5%, and LAK's 6%. But the only Ga and In among them, in GaO and InO, were 46 and 68% too small in HSE06, 30 and 44% in r²SCAN, and 10 and 12% in LAK. We found no measured coupling of a vacancy, or in a film.", "series": "Hyperfine couplings: oxygen vacancies in amorphous In–Zn oxide (In:Zn = 2:1)", "cell": {"name": "cell 4, site 144", "atoms_with_no_defect": "In48 Zn24 O96", "side_Å": 13.02, "film's_density_g/cm³": 6.48}, "charge": "+1", "metals_about_the_vacant_site_in_the_perfect_film": "In3Zn", "atoms_within_4_Å_of_the_defect_or_described_below,_by_their_numbers_in_this_cell,_xyz_in_Å": "the vacant site: 0.00 0.00 0.00; In 40: 1.61 -0.12 0.85; Zn 69: -1.26 1.74 0.21; In 24: 0.65 -0.01 -2.05; O 111: -2.33 0.20 0.00; O 91: 0.30 -1.67 1.70; O 106: 0.71 -2.00 -1.39; In 16: -0.81 -2.64 0.18; O 165: -0.68 1.77 2.08; O 125: 2.67 0.50 -1.23; O 141: 0.13 2.01 -2.41; O 103: -1.18 -0.55 -3.07; O 107: 2.73 1.53 1.58; O 112: 3.01 -1.64 0.86; In 11: -3.00 -0.56 -1.89; O 115: -1.93 -2.68 -1.51; O 153: -1.05 3.47 -0.42; In 21: 1.16 2.11 2.92; In 46: -0.60 -1.12 3.59; O 113: 1.24 0.15 3.78; In 6: -2.00 2.83 3.37", "about_this_form": ["In r²SCAN this form's highest filled level lies over the conduction edge or within 0.6 eV of it, so in a larger cell the band may take its electrons."], "electrons": "one more than O²⁻, OH⁻, H⁻ and H₂ need", "spin's_spread": {"r²SCAN": 0.064, "LAK": 0.055, "HSE06": 0.048}, "atom_with_the_most_spin_in_its_sphere": {"r²SCAN": "In 40", "LAK": "In 40", "HSE06": "In 40"}, "nuclei,_which_are_any_H_and_the_atoms_with_the_most_spin_or_contact_density": [{"nucleus": "¹¹⁵In of atom 40", "neighbours": "O at 2.07, 2.13, 2.20 and 2.41 Å; nearest metal In at 3.06 Å", "from_the_defect_Å": 1.82, "in_the_perfect_film": "O at 2.12, 2.15, 2.16, 2.24 and 2.25 Å; nearest metal In at 3.23 Å", "moved_from_there_Å": 0.82, "spin_in_s,_p_and_d": {"r²SCAN": "0.115 0.059 0.005", "LAK": "0.126 0.069 0.002", "HSE06": "0.139 0.060 0.007"}, "isotropic_coupling_MHz": {"r²SCAN": 3622, "LAK": 3789, "HSE06": 3970}, "principal_values_MHz": {"r²SCAN": [3559, 3563, 3744], "LAK": [3717, 3720, 3930], "HSE06": [3901, 3904, 4106]}}, {"nucleus": "¹⁷O of atom 125", "neighbours_(and_how_many_O_each_metal_has)": "In at 2.19 Å (6 O), Zn at 2.21 Å (4 O), In at 2.24 Å (5 O), In at 2.27 Å (6 O), In at 2.41 Å (4 O)", "from_the_defect_Å": 2.98, "in_the_perfect_film": "Zn at 2.08 Å (5 O), In at 2.13 Å (6 O), In at 2.14 Å (6 O), In at 2.15 Å (6 O)", "moved_from_there_Å": 0.2, "spin_in_s,_p_and_d": {"r²SCAN": "0.008 0.056 0.000", "LAK": "0.008 0.059 0.000", "HSE06": "0.009 0.057 0.000"}, "isotropic_coupling_MHz": {"r²SCAN": -69, "LAK": -73, "HSE06": -77}, "principal_values_MHz": {"r²SCAN": [-58, -59, -91], "LAK": [-62, -62, -94], "HSE06": [-65, -66, -100]}}, {"nucleus": "¹⁷O of atom 91", "neighbours_(and_how_many_O_each_metal_has)": "In at 2.12 Å (5 O), In at 2.16 Å (5 O), In at 2.20 Å (4 O), In at 2.30 Å (6 O)", "from_the_defect_Å": 2.41, "in_the_perfect_film": "In at 2.06 Å (6 O), In at 2.10 Å (5 O), In at 2.14 Å (6 O), In at 2.25 Å (5 O)", "moved_from_there_Å": 0.37, "spin_in_s,_p_and_d": {"r²SCAN": "0.007 0.043 0.000", "LAK": "0.007 0.048 0.000", "HSE06": "0.008 0.045 0.000"}, "isotropic_coupling_MHz": {"r²SCAN": -65.3, "LAK": -66.2, "HSE06": -71.6}, "principal_values_MHz": {"r²SCAN": [-57.0, -57.1, -81.7], "LAK": [-57.5, -57.7, -83.4], "HSE06": [-62.5, -62.7, -89.7]}}, {"nucleus": "¹¹⁵In of atom 24", "neighbours": "O at 2.09, 2.10, 2.12, 2.16 and 2.24 Å; nearest metal In at 3.06 Å", "from_the_defect_Å": 2.15, "in_the_perfect_film": "O at 2.12, 2.14, 2.15, 2.18, 2.20 and 2.22 Å; nearest metal In at 3.23 Å", "moved_from_there_Å": 0.1, "spin_in_s,_p_and_d": {"r²SCAN": "0.011 0.013 0.008", "LAK": "0.011 0.015 0.008", "HSE06": "0.014 0.015 0.008"}, "isotropic_coupling_MHz": {"r²SCAN": 338, "LAK": 303, "HSE06": 376}, "principal_values_MHz": {"r²SCAN": [317, 319, 379], "LAK": [278, 280, 350], "HSE06": [352, 354, 422]}}, {"nucleus": "¹¹⁵In of atom 6", "neighbours": "O at 2.05, 2.13, 2.13, 2.13 and 2.20 Å; nearest metal In at 3.24 Å", "from_the_defect_Å": 4.84, "in_the_perfect_film": "O at 2.05, 2.10, 2.11, 2.21 and 2.28 Å; nearest metal Zn at 3.27 Å", "moved_from_there_Å": 0.36, "spin_in_s,_p_and_d": {"r²SCAN": "0.003 0.002 0.001", "LAK": "0.003 0.002 0.001", "HSE06": "0.003 0.002 0.001"}, "isotropic_coupling_MHz": {"r²SCAN": 96, "LAK": 84, "HSE06": 84}, "principal_values_MHz": {"r²SCAN": [93, 94, 100], "LAK": [81, 82, 89], "HSE06": [82, 82, 89]}}, {"nucleus": "¹¹⁵In of atom 46", "neighbours": "O at 2.15, 2.16, 2.18, 2.19 and 2.24 Å; nearest metal Zn at 3.00 Å", "from_the_defect_Å": 3.81, "in_the_perfect_film": "O at 2.10, 2.10, 2.12, 2.15 and 2.18 Å; nearest metal Zn at 2.91 Å", "moved_from_there_Å": 0.4, "spin_in_s,_p_and_d": {"r²SCAN": "0.003 0.000 0.000", "LAK": "0.002 0.000 0.000", "HSE06": "0.003 0.000 0.000"}, "isotropic_coupling_MHz": {"r²SCAN": 85.9, "LAK": 61.9, "HSE06": 74.3}, "principal_values_MHz": {"r²SCAN": [84.8, 85.2, 87.8], "LAK": [60.8, 61.2, 63.7], "HSE06": [73.0, 73.5, 76.5]}}], "ESR_pattern's_standard_deviation_mT": {"whole": {"r²SCAN": 374.2, "LAK": 390.6, "HSE06": 409.8}, "without_the_nucleus_that_adds_most": {"r²SCAN": 42.2, "LAK": 36.2, "HSE06": 43.8}}, "run_times": ["r²SCAN single point with spin, and hyperfine couplings, in VASP (167 atoms): 2,940 s on 16 vCPUs (AMD EPYC).", "LAK single point with spin, and hyperfine couplings, in VASP (167 atoms): 2,192 s on 16 vCPUs (AMD EPYC).", "HSE06 single point with spin, and hyperfine couplings, in VASP (167 atoms): 3,733 s on 32 vCPUs (AMD EPYC)."]}